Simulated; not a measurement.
{"formula": "Y11Cu4Al9", "space_group": "Cmmm", "property": "magnetic ground state among collinear orders", "method": {"name": "r²SCAN", "program": "dft", "known_error": "On metals with no moment on V to Ni or in an f shell in our tests, it told rightly whether a magnet has a net moment or is an antiferromagnet in 4 of 7, gave moments to 7 of 18 that have no magnetic order, and made weak magnets' moments several times too large. Its competing phases and elements may have used any of our builds. Put on one zero, their energies agreed within 0.13 meV per atom in nine of ten, but about one magnetic run in fifty ended in another state."}, "values": {"magnetic_order": "none", "kind_of_order_is_decided_in_this_method": true, "net_moment_μB_per_formula_unit": 0.0}, "structure": {"cell": {"a": 14, "b": 21.038, "c": 3.591}, "sites": [["Y", "2a", 0, 0, 0], ["Y", "4g", 0.3071, 0, 0], ["Y", "4i", 0, 0.1633, 0], ["Y", "4i", 0, 0.3718, 0], ["Y", "8p", 0.2379, 0.1736, 0], ["Cu", "8q", 0.1534, 0.3984, 0.5], ["Al", "2c", 0.5, 0, 0.5], ["Al", "8q", 0.1014, 0.2672, 0.5], ["Al", "8q", 0.1492, 0.069, 0.5]], "relaxed_in": "r²SCAN", "starting_structure": "a calculated one from the Alexandria database"}, "ground_state": {"method": "r²SCAN", "program": "dft", "energy_above_hull_meV_per_atom": 28}, "notes_on_the_results": {"notes": ["No lower state came from starting with parallel or opposed spins."]}}